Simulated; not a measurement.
{"formula": "CsW2O6", "space_group": "I4_1/amd", "property": "electric field gradients and quadrupole couplings", "method": {"name": "r²SCAN+U (U = 3 eV on W)", "program": "dft", "known_error": "In our tests on 74 crystals, none a known magnet or with a U, 83 quadrupole couplings lay typically 10% from the measured ones, but small ones can be far off, and in four salts with nearly degenerate d orbitals Fe's Mössbauer splittings were mostly 1.6 to 3 times too large."}, "notes": ["The gradients are for atoms at rest. Vzz is the tensor's principal value of largest size. A coupling is the size of eQVzz/h, for the isotope's tabulated quadrupole moment Q (Stone, IAEA, INDC(NDS)-0833, 2021). A site's number counts its element's sites in the structure's order.", "Spin–orbit coupling is left out, which can move the gradients at and beside W. In our tests it moved some heavy elements' by next to nothing, and Bi's in Bi₂Se₃ by over half.", "We haven't compared a gradient at W with measurement, so the known error doesn't cover it.", "The gradients are those of the magnetic state, whose order, uneven filling of the orbitals or slight distortion can give a site a gradient or an asymmetry that the structure's symmetry forbids. Where it makes a site's atoms differ, the largest is given. An NQR line leaves out the hyperfine field of that order, which would split it.", "The remaining notes are on the crystal's structure and ground state.", "r²SCAN+U can choose the wrong magnetic order, or give one to a crystal that really has none.", "With a U, an order of the d orbitals can distort a crystal far more than it really does."], "caution": "Some of these results are doubtful; see the notes after them.", "structure": {"origin_choice": 2, "cell": {"a": 7.339, "c": 10.262}, "sites": [["Cs", "4a", 0, 0.75, 0.125], ["W", "8d", 0, 0, 0.5], ["O", "8e", 0, 0.25, 0.1913], ["O", "16g", 0.3143, 0.5643, 0.875]], "relaxed_in": "r²SCAN+U (U = 3 eV on W)", "starting_structure": "a calculated one from the Materials Project"}, "values": {"sites": {"Cs": {"Vzz_1e21_V_per_m2": -0.81, "asymmetry": 0.0, "isotope": "133Cs", "quadrupole_coupling_size_MHz": 0.067, "highest_NQR_line_MHz": 0.014}, "W": {"Vzz_1e21_V_per_m2": -12.3, "asymmetry": 0.31}, "O1": {"Vzz_1e21_V_per_m2": 3.24, "asymmetry": 0.35, "Vzz_axis": "at right angles to c", "isotope": "17O", "quadrupole_coupling_size_MHz": 2.01, "highest_NQR_line_MHz": 0.588}, "O2": {"Vzz_1e21_V_per_m2": 3.12, "asymmetry": 0.15, "Vzz_axis": "at 19° to its shortest bond (to W)", "isotope": "17O", "quadrupole_coupling_size_MHz": 1.93, "highest_NQR_line_MHz": 0.577}}}, "ground_state": {"method": "r²SCAN+U", "program": "dft", "energy_above_hull_meV_per_atom": 9, "magnetic_order": "ferromagnetic"}, "notes_on_the_results": {"notes": ["By Löwdin's projections, O1's p orbital along the axis of Vzz holds 1.59 electrons, and the two across it 1.67 each on average; O2's p orbital along the axis of Vzz holds 1.59 electrons, and the two across it 1.67 each on average. These counts move charge from anions to cations, so they compare only between sites with like neighbours, and to about 0.03 electron. In our tests an imbalance of under 0.2 electron followed the gradient poorly.", "At Cs and W, a coarser mesh of k-points may change the gradient by up to a quarter, or by 0.04 × 10²¹ V/m² where it is small.", "The remaining notes are on the crystal's structure and ground state.", "The crystal's relaxation began in space group Fd-3m with 18 atoms in the primitive cell, and didn't keep that symmetry.", "The lowest calculated mixture of competing phases rests on the fitted energy of W, with which that metal's compounds are usually off by 0.1 eV for each of its atoms, and seldom by over 0.3. Alloys and other metal-rich compounds of W are left out in r²SCAN+U, and one of them might lower the mixture.", "The electrons with a U may settle in several states, and this is the lowest that a search found in this cell.", "The crystal comes out as a metal with its U, which suits insulators: a U favours moments, and an order of charges or orbitals that would open a gap can be missed."]}, "run_times": {"this_property": ["r²SCAN+U single point with electric field gradients, 2 runs (18 atoms, spin-polarised): 26 s (7×7×7 k-mesh) and 42 s (9×9×9 k-mesh) on 16 vCPUs (AMD EPYC).", "r²SCAN+U single point (18 atoms, 7×7×7 k-mesh, spin-polarised): 47 s on 16 vCPUs (AMD EPYC).", "Together these used 31 vCPU-minutes."]}}